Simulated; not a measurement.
{"formula": "CeCo3B2", "space_group": "P6/mmm", "property": "orbital make-up of the electronic states", "method": {"name": "r²SCAN, with Löwdin's projections of the states", "program": "our DFT code", "known_error": "In our tests on 61 crystals, our DFT code and VASP agreed within 0.05 eV on a centre and 1 point on a share nine times in ten, but another choice of orbitals often changes a share by 10 to 60% of itself, and typically moves a centre by 0.1 eV, or by 0.3 for an early metal's d and 0.7 for a metal's p."}, "notes": ["Our DFT code projects the states on free atoms' orbitals, made orthogonal by Löwdin's method, and our own script averages over energy, so counts and shares are approximate.", "A shell's centre is the mean energy of the middle 80% of its filled states, over all its element's atoms, and its marks are the means around their 10% and 90% points. Its count includes its share of the bonds, so a formally empty shell has one too.", "Energies are from the Fermi level, and states are counted down to −12 eV, or −17 for Ce 5d and B 2p. A shell may have gaps between its marks, so its centre is a mean and needn't be a level. Weight in a distant band can pull a mark far out, and the centre too.", "Densities of states are of both spins, and are converged to about 5%, except beside narrow peaks and in dips. Those at the Fermi level are averaged over about 0.1 eV, so beside a steep edge they take in its tail.", "The rest of the states lies in shells that aren't named, such as most elements' outer s, or in no orbital, as between the atoms. Most metals' empty p shells aren't projected on, so their neighbours' counts and shares take in part of that weight.", "The d shell of Ce is wide enough to take in part of the neighbours' states, so its weight in the filled states and at the Fermi level can be too high.", "These states are calculated without spin–orbit coupling, which would split Ce 4f.", "The remaining notes are on the crystal's structure and ground state.", "r²SCAN leaves the 4f electron of trivalent Ce at the Fermi level, which can make an insulator a metal. A partly filled 4f shell has several states in r²SCAN, and a calculation can end in one that is up to 0.1 eV per atom above the lowest.", "r²SCAN can give a metal moments that are too large, or that the real one lacks, and can choose the wrong order."], "caution": "The crystal's structure or ground state is in some doubt; see the notes after the results.", "values": {"filled_shells": {"Ce 5d": {"electrons_per_atom": 2.6, "centre_eV": -3.28, "lower_mark_eV": -7.7, "upper_mark_eV": -0.9}, "Ce 4f": {"electrons_per_atom": 1.1, "centre_eV": -1.16, "lower_mark_eV": -3.3, "upper_mark_eV": -0.2}, "Co 3d": {"electrons_per_atom": 7.8, "centre_eV": -2.48, "lower_mark_eV": -4.6, "upper_mark_eV": -1.1}, "B 2p": {"electrons_per_atom": 2.6, "centre_eV": -4.01, "lower_mark_eV": -6.6, "upper_mark_eV": -1.4}}, "states_at_the_fermi_level_per_eV_per_atom": 0.42, "mean_states_per_eV_per_atom_in_ranges_from_the_fermi_level": {"−1.5 to 0 eV": 0.8, "−0.3 to 0 eV": 0.3, "0 to 0.3 eV": 0.49, "0 to 1.5 eV": 1.74}, "shares_at_the_fermi_level_percent": {"Ce 4f": 40, "Co 3d": 25, "Ce 5d": 23, "B 2p": 6, "the rest": 5}, "states_at_the_fermi_level_per_eV_per_atom_of_its_element": {"Ce 5d": 0.59, "Ce 4f": 1.01, "Co 3d": 0.21, "B 2p": 0.081}}, "structure": {"cell": {"a": 5.124, "c": 2.897}, "sites": [["Ce", "1a", 0, 0, 0], ["Co", "3g", 0.5, 0, 0.5], ["B", "2c", "1/3", "2/3", 0]], "relaxed_in": "r²SCAN", "starting_structure": "a measured one from the Crystallography Open Database"}, "ground_state": {"method": "r²SCAN", "program": "our DFT code", "energy_above_hull_meV_per_atom": 0, "magnetic_order": "ferrimagnetic"}, "notes_on_the_results": {"notes": ["Within 1.5 eV of the Fermi level the density of states, per eV and atom and averaged over about 0.1 eV, is highest (3.31) at +0.85 eV. Within 1.5 eV of the Fermi level it is lowest (0.28) at −0.15 eV.", "The remaining notes are on the crystal's structure and ground state.", "In its magnetic order, a distortion strains the crystal by up to 0.3%, which is averaged out in the structure that is given."]}, "run_times": {"this_property": ["Our DFT code, r²SCAN single point with density of states (6 atoms, 768 k-points, 5,175-point k-mesh for the density of states, spin-polarised): 37 s on 16 vCPUs (AMD EPYC)."]}}